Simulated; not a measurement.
{"fragment": "NH3", "formula": "H3N", "covered_by": "N*, 6 in the cell, or 6.0 a nm²", "face": "Rh(111)", "about": "Part of a network of reactions for the thermal atomic layer deposition of Rh on itself. The slab was cut from the crystal at rev-vdW-DF2's lattice (a = 3.811 Å), and is 6.6 Å thick, with its lowest 50% of atoms held. In rev-vdW-DF2's tests of this slab with Cl, CO and an adatom, a finer k-mesh than the energies' moved an energy of adsorption by up to 0.01 eV (0.6%), a wider cell (where the site was the same) by 0.04 eV (2.1%), and more held layers by 0.06 eV (3.0%), where the percentages are of those energies' mean size. The clean slab has no moment in rev-vdW-DF2, but r²SCAN+rVV10 has a magnetic state that is 3 meV an atom lower, which isn't used.", "method": "Plane-wave PAW DFT in our DFT code. rev-vdW-DF2 made the structures and vibrations, from starts that learned potentials proposed, and r²SCAN+rVV10, optB88-vdW and RPBE are single points on those structures. optB88-vdW is close kin to rev-vdW-DF2, so their agreement shows little. RPBE has no dispersion, so it binds large fragments too weakly, to the slab and to each other. A star marks what is adsorbed. Energies are electronic, with no zero-point energy unless they say so. PET-MAD ran with D3 dispersion. The slab is Rh64, with its lowest 32 atoms held, in a cell of 1.01 nm² by 22.5 Å, with a dipole correction. Its k-mesh is 2×2 shifted for structures and 3×3 shifted for energies, which are extrapolated from a Gaussian smearing of 0.2 eV. Each energy had a search for lower electronic states. rev-vdW-DF2's also tested for a magnet, and the other methods have spin only where it found one. In a bond or a structure the slab's atoms are marked (s) and the layer's (l), and z is from the slab's highest atom under the layer alone. Atoms count as bonded within 1.22 times the sum of their covalent radii plus 0.1 Å, and hollows of different stacking aren't told apart. Wavenumbers are with the slab held still, so by the reduced mass the stretch of a bond to one of its atoms is too low, by up to about half where that atom is much the lighter. The layer is held still too, so the stretch of a heavy atom's bond to one of its light atoms can be several times too low. The layer's copies are spectators, and whatever the equation names is added to them. Every structure has that same count, which stay whole on the slab but are arranged anew, and its energy is taken against the layer alone, as its own search arranged it, which needn't be the lowest way. What is added can squeeze the spectators into the rest of a small cell, which can cost more than on a wide face at this coverage. Only a metal atom that is added, bare or in a complex, may bond to spectators, and not if one of its ligands is their like. Any other bond to one counts as another species, and so as another step. Whether such a layer would form, or last at a process's temperature, isn't tested here.", "the_layer_alone_in_rev-vdW-DF2": {"copies_by_their_bonds": {"N to 3 Rh": 6}}, "known_errors": ["Against 9 binding energies of H, O and small molecules on Ru, Rh and Ir, derived from measurements, the mean absolute error was 0.33 eV (29% of the mean size) in rev-vdW-DF2, 0.49 (43%) in r²SCAN+rVV10, 0.33 (29%) in optB88-vdW and 0.29 (25%) in RPBE. In rev-vdW-DF2, all of them were too strong. RPBE's error is mostly that of NH₃ and two alkanes, which it binds too weakly or not at all. In rev-vdW-DF2, 7 differences between them of over 0.2 eV (0.61 on average) were 25% off, and 100% had the right sign. So rev-vdW-DF2 missed our pass mark (0.2 eV and 25%, with differences under 50% off and 85% right in sign). Trends between faces are barely tested. No measured case had a halogen, a precursor or a large ligand, or was on Mo or a compound.", "That check is of clean faces. Among spectators only two values were checked, water's binding among O on Ru and CO's barrier to burning among O on Rh (with 0.44 of a layer, against the measured 0.5), and the mean absolute error was 0.18 eV (20% of the mean size) in rev-vdW-DF2, 0.33 (37%) in r²SCAN+rVV10, 0.18 (21%) in optB88-vdW and 0.27 (30%) in RPBE. These are too few for a pass.", "A lower arrangement may exist. A fragment that is no step's reactant has seldom had such a start.", "Of 161 random states and tops on covered faces, a search twice as long from another seed found one lower by over 0.1 eV for 29 (18%), by 1.12 eV at most, and only a higher one for 25. It found one for 1 of the 2 that had none.", "In 14 random cases with no spin in the narrower cells, VASP's r²SCAN+rVV10 gave the saddles' heights over their two ends within 0.008 eV of this program's on average (1.0% of their mean size), and 0.04 eV at worst."], "search": "The learned potential PET-MAD relaxed 56 starts, and then 32 changes to the lowest. Another learned potential relaxed the lowest again. DFT relaxed 4 of the proposed structures.", "reaction": "NH3(g) → NH3*", "its_energy_eV": {"covered": {"rev-vdW-DF2": -1.39, "r²SCAN+rVV10": -1.54, "optB88-vdW": -1.4, "RPBE": -0.78, "range": "0.76 eV, 59% of their mean size (0.15 eV without RPBE)", "signs": "agree"}, "clean": {"rev-vdW-DF2": -1.14, "r²SCAN+rVV10": -1.26, "optB88-vdW": -1.13, "RPBE": -0.59}}, "rise_from_the_clean_face_eV": {"rev-vdW-DF2": -0.26, "r²SCAN+rVV10": -0.28, "optB88-vdW": -0.27, "RPBE": -0.2, "range": "0.08 eV, 32% of their mean size (0.02 eV without RPBE)", "signs": "agree"}, "in_rev-vdW-DF2": {"bonded": "N to 1 Rh", "bonded_on_the_clean_face": "N to 1 Rh", "bonds_to_the_slab_Å": {"N1–Rh(s)": [2.14]}, "own_bonds_Å": {"N1–H2": 1.03, "N1–H3": 1.03, "N1–H4": 1.02}, "bader_charge_e": 0.23, "bader_charges_e": {"N1": -0.98, "H2": 0.41, "H3": 0.41, "H4": 0.4}, "work_function_eV": {"the_layer_alone": 6.04, "with_it": 5.13}, "wavenumbers_cm-1": "130 135 148 362 654 670 1176 1581 1584 3308 3415 3431", "to_the_nearest_spectators_Å": ["H3–N(l) 2.56", "H2–N(l) 2.58", "H4–N(l) 3.41"], "structure_Å": "N1 0.00 0.00 1.96; H2 -0.82 -0.52 2.29; H3 -0.07 0.97 2.27; H4 0.85 -0.42 2.36; Rh(s) 0.06 -0.04 -0.18; N(l) 0.03 3.09 0.84; N(l) -2.64 -1.70 0.90; N(l) 3.95 -0.83 0.99"}, "run_times": ["a search for a fragment's layers with the learned potential PET-MAD (84 atoms): 974 s on 16 vCPUs (AMD EPYC).", "anneals by molecular dynamics, and relaxations with a learned potential, and not DFT (70 atoms): 98 s on one shared H100.", "relaxations with a learned potential, and not DFT, 2 runs (70 to 74 atoms): 1 to 2 s each on one shared H100.", "rev-vdW-DF2 relaxation of a slab in our DFT code, 9 runs (70 to 74 atoms): 39 to 275 s each on 16 vCPUs (AMD EPYC, Intel Xeon).", "rev-vdW-DF2 single point on a slab in our DFT code, with a search for lower electronic states, 3 runs (70 to 74 atoms): 51 to 299 s each on 16 vCPUs (AMD EPYC, Intel Xeon).", "a search for a fragment's poses with the learned potential PET-MAD (68 atoms): 59 s on 16 vCPUs (AMD EPYC).", "a search for a fragment's poses among spectators with the learned potential PET-MAD (74 atoms): 240 s on 16 vCPUs (Intel Xeon).", "r²SCAN+rVV10 single point on a slab in our DFT code, with a search for lower electronic states, 2 runs (70 to 74 atoms): 237 to 325 s each on 16 vCPUs (Intel Xeon).", "optB88-vdW single point on a slab in our DFT code, with a search for lower electronic states, 2 runs (70 to 74 atoms): 51 to 72 s each on 16 vCPUs (AMD EPYC, Intel Xeon).", "RPBE single point on a slab in our DFT code, with a search for lower electronic states, 2 runs (70 to 74 atoms): 27 to 36 s each on 16 vCPUs (AMD EPYC).", "rev-vdW-DF2 force constants of an adsorbate by finite differences in our DFT code (74 atoms): 849 s on 16 vCPUs (Intel Xeon)."]}